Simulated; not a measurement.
{"formula": "CuGaW2O8", "space_group": "C2/c", "property": "electric field gradients and quadrupole couplings", "method": {"name": "r²SCAN", "program": "dft", "known_error": "In our tests on 74 crystals, 83 quadrupole couplings of various elements lay typically 10% from the measured ones, and within 25% four times in five, though small ones can be far off."}, "notes": ["The gradients are for atoms at rest. Vzz is the tensor's principal value of largest size. A coupling is the size of eQVzz/h, for the isotope's tabulated quadrupole moment Q (Stone, IAEA, INDC(NDS)-0833, 2021). A site's number counts its element's sites in the structure's order.", "Spin–orbit coupling is left out, which can move the gradients at and beside W. In our tests it moved some heavy elements' by next to nothing, and Bi's in Bi₂Se₃ by over half.", "We haven't compared a gradient at W with measurement, so the known error doesn't cover it.", "The remaining notes are on the crystal's structure and ground state.", "r²SCAN binds monovalent Cu in oxides too weakly against divalent Cu and the metal, by about 0.1 eV for each Cu atom in our test against measurement. So it makes Cu₂O unstable against CuO and Cu, though the real one is stable.", "r²SCAN puts Cu's and Ag's filled d levels too high, so such a compound's gap is typically 0.8 to 1.5 eV too narrow, and can close."], "caution": "Some of these results are doubtful; see the notes after them.", "values": {"sites": {"Cu": {"Vzz_1e21_V_per_m2": -0.83, "asymmetry": 0.34, "Vzz_axis": "at 41° to its shortest bond (to O)", "isotope": "63Cu", "quadrupole_coupling_size_MHz": 4.43, "highest_NQR_line_MHz": 2.26}, "Ga": {"Vzz_1e21_V_per_m2": 2.35, "asymmetry": 0.28, "isotope": "69Ga", "quadrupole_coupling_size_MHz": 9.72, "highest_NQR_line_MHz": 4.92}, "W": {"Vzz_1e21_V_per_m2": 19.4, "asymmetry": 0.21}, "O1": {"Vzz_1e21_V_per_m2": -3.06, "asymmetry": 0.92, "isotope": "17O", "quadrupole_coupling_size_MHz": 1.89, "highest_NQR_line_MHz": 0.507}, "O2": {"Vzz_1e21_V_per_m2": -2.75, "asymmetry": 0.71, "isotope": "17O", "quadrupole_coupling_size_MHz": 1.7, "highest_NQR_line_MHz": 0.472}, "O3": {"Vzz_1e21_V_per_m2": -5.94, "asymmetry": 0.97, "isotope": "17O", "quadrupole_coupling_size_MHz": 3.68, "highest_NQR_line_MHz": 0.978}, "O4": {"Vzz_1e21_V_per_m2": -4.29, "asymmetry": 0.46, "isotope": "17O", "quadrupole_coupling_size_MHz": 2.66, "highest_NQR_line_MHz": 0.767}}}, "structure": {"cell": {"a": 9.211, "b": 11.369, "c": 4.914, "beta": 90.63}, "sites": [["Cu", "4e", 0, 0.161, 0.25], ["Ga", "4e", 0, 0.6669, 0.25], ["W", "8f", 0.2509, 0.4099, 0.2547], ["O", "8f", 0.1178, 0.3183, 0.0825], ["O", "8f", 0.1215, 0.1951, 0.6087], ["O", "8f", 0.1352, 0.4399, 0.5773], ["O", "8f", 0.144, 0.0488, 0.0573]], "relaxed_in": "r²SCAN", "starting_structure": "a calculated one from the Materials Project"}, "ground_state": {"method": "r²SCAN", "program": "dft", "energy_above_hull_meV_per_atom": 20, "magnetic_order": "none"}, "notes_on_the_results": {"notes": ["By Löwdin's projections, Cu's d orbitals hold 9.66 electrons, and dxy + dx²−y² − (dxz + dyz)/2 − dz² is −0.01, with z along the axis of Vzz. These counts move charge from anions to cations, so they compare only between sites with like neighbours, and to about 0.03 electron. A positive imbalance makes Vzz more positive, but uneven p orbitals, which aren't counted, often outweigh it.", "Where the asymmetry is near 1, Vzz's sign and axis say little."]}, "run_times": {"this_property": ["r²SCAN single point with electric field gradients (24 atoms, 168 k-points): 14 s on 16 vCPUs (AMD EPYC).", "r²SCAN single point (24 atoms, 168 k-points): 18 s on 16 vCPUs (AMD EPYC).", "Together these used 8.5 vCPU-minutes."]}}